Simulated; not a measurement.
{"formula": "CaRu2C2", "space_group": "I4/mmm", "property": "orbital make-up of the electronic states", "method": {"name": "r²SCAN, with Löwdin's projections of the states", "program": "our DFT code", "known_error": "In our tests on 61 crystals, our DFT code and VASP agreed within 0.05 eV on a centre and 1 point on a share nine times in ten, but another choice of orbitals often changes a share by 10 to 60% of itself, and typically moves a centre by 0.1 eV, or by 0.3 for an early metal's d and 0.7 for a metal's p."}, "notes": ["Our DFT code projects the states on free atoms' orbitals, made orthogonal by Löwdin's method, and our own script averages over energy, so counts and shares are approximate.", "A shell's centre is the mean energy of the middle 80% of its filled states, over all its element's atoms, and its marks are the means around their 10% and 90% points. Its count includes its share of the bonds, so a formally empty shell has one too.", "Energies are from the Fermi level, and states are counted down to −12 eV, or −17 for C 2p. A shell may have gaps between its marks, so its centre is a mean and needn't be a level. Weight in a distant band can pull a mark far out, and the centre too.", "Densities of states are of both spins, and are converged to about 5%, except beside narrow peaks and in dips. Those at the Fermi level are averaged over about 0.1 eV, so beside a steep edge they take in its tail.", "The rest of the states lies in shells that aren't named, such as most elements' outer s, or in no orbital, as between the atoms. Most metals' empty p shells aren't projected on, so their neighbours' counts and shares take in part of that weight.", "The empty d shell of Ca is projected on for the shares, and not for the counts.", "The d shell of Ca is wide enough to take in part of the neighbours' states, so its weight at the Fermi level can be too high."], "caution": "The crystal's structure or ground state is in some doubt; see the notes after the results.", "structure": {"cell": {"a": 3.788, "c": 9.922}, "sites": [["Ca", "2a", 0, 0, 0], ["Ru", "4d", 0, 0.5, 0.25], ["C", "4e", 0, 0, 0.3291]], "relaxed_in": "r²SCAN", "starting_structure": "a guess, made by putting other elements into a structure that a learned potential had relaxed, and scaling its cell"}, "values": {"filled_shells": {"Ru 4d": {"electrons_per_atom": 7.0, "centre_eV": -3.35, "lower_mark_eV": -6.2, "upper_mark_eV": -0.7}, "C 2p": {"electrons_per_atom": 3.2, "centre_eV": -4.91, "lower_mark_eV": -6.6, "upper_mark_eV": -2.2}}, "states_at_the_fermi_level_per_eV_per_atom": 0.34, "mean_states_per_eV_per_atom_in_ranges_from_the_fermi_level": {"−1.5 to 0 eV": 0.55, "−0.3 to 0 eV": 0.34, "0 to 0.3 eV": 0.37, "0 to 1.5 eV": 0.32}, "shares_at_the_fermi_level_percent": {"Ru 4d": 52, "C 2p": 29, "Ca 3d": 11, "the rest": 8}, "states_at_the_fermi_level_per_eV_per_atom_of_its_element": {"Ca 3d": 0.18, "Ru 4d": 0.44, "C 2p": 0.25}}, "ground_state": {"method": "r²SCAN", "program": "our DFT code", "energy_above_hull_meV_per_atom": 217, "magnetic_order": "none"}, "notes_on_the_results": {"notes": ["Within 1.5 eV of the Fermi level the density of states, per eV and atom and averaged over about 0.1 eV, is highest (0.97) at −0.75 eV. It stays above half of that from −0.93 to −0.43 eV. Within 1.5 eV of the Fermi level it is lowest (0.28) at the upper end of that range.", "The remaining notes are on the crystal's structure and ground state.", "Another structure of this formula, one from Alexandria in space group Fddd, lies 211 meV per atom below the crystal."]}, "run_times": {"this_property": ["Our DFT code, r²SCAN single point with density of states, 2 runs (5 atoms, 10×10×10 k-mesh, 19×19×19 k-mesh for the density of states): 24 to 25 s each on 4 vCPUs (AMD EPYC).", "Of these, the runs added for the analysis of the shells (methods run: r²SCAN) used 96 vCPU-seconds.", "Of these, the runs added for the analysis of the Fermi level (methods run: r²SCAN) used 1.7 vCPU-minutes.", "A calculation may also rest on runs that weren't added for it."]}}